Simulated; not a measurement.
{"film": "amorphous In–Ga oxide (In:Ga = 1:1)", "defect": "one added H", "method": "Plane-wave PAW DFT in VASP 6.6.1, with the potentials In_d, Ga_d_GW, Zn, O and H, at 450 eV, in a periodic amorphous cell of about 72 metal atoms, made self-consistent at the one k-point (¼, ¼, ¼). Each run begins with a rough one in PBEsol, which in a charged cell gives a BRMIX warning, as it starts from neutral atoms. Every run is a single point at a structure that r²SCAN relaxed in our DFT code, in a cell that a learned potential had quenched. A defect's structure is a minimum from a search about one site. It needn't be the lowest there, nor its charge the stable one. The cell has one defect for about 100 O, and a uniform background cancels any charge. Its O are matched to the perfect film's by the least movement, which also names any vacant site, and a distance from the defect is from the nearest of that site and its H. r²SCAN and LAK are meta-GGAs, and HSE06 is a screened hybrid. A quadrupole coupling, as NMR sees it, is C_Q = eQV_zz/h, where V_zz is the largest principal value in size of the electric field gradient at the nucleus, with the atoms at rest and no spin. η is that tensor's asymmetry, from 0 to 1, and near 1 the sign of C_Q means little. Q is 2.85783 for ²H, −25.58 for ¹⁷O, 772 for ¹¹⁵In, 107 for ⁷¹Ga and 122 for ⁶⁷Zn, in mb (Pyykkö, Mol. Phys. 116, 1328, 2018), the last good to 8%. The cores are frozen, so their polarisation is left out. The atoms described are any H, any hydroxyl's O, the nearest metal to any H on metal and, where electrons are trapped, the nearby metal or pair of metals whose spheres gain most s electrons in r²SCAN. Beside an H, those must also match the metals that hold the electrons in our DFT code. If that leaves no O or no metal, the most changed one is added, which is that within 4 Å whose 1s level the defect moves most, up or down. In, Ga and Zn count as bonded to O within 2.65, 2.35 and 2.5 Å, and to H within 2.45, 2.2 and 2.25, and H to O within 1.3.", "film's_making": "The film is modelled by 8 cubic, periodic and stoichiometric cells of 180 atoms, with no surface and no hydrogen of their own. A learned potential cooled each from a melt, at 10 K/ps from 1,900 to 700 K, at no pressure. r²SCAN relaxed the cells to zero pressure, though a cube keeps a shear stress of about 1 GPa, and aged them: it put a vacancy (neutral, and +2) or a proton at each O, or a hydride beside each metal atom, relaxed, undid that and relaxed again, and kept any form that was over 0.04 eV lower with no O–O or metal–metal bond. A wider search can still find lower ones. A sputtered or ALD film isn't made so, and its structure may differ.", "known_errors": "Against PySCF's r²SCAN with all electrons in 11 small molecules, the gradients at In, Ga and Zn were on average 10 to 12% too small with the usual potentials, and 2 to 4% with semicore ones, which free the next s and p shells. With either they were about 4% too small at O, and 3% too large at H. In four cells of amorphous InGaZnO₄, semicore potentials raised In's by 10%, Ga's by 9% and Zn's by 4%. No value here is corrected for that. In five defects' cells with the usual potentials, a cutoff of 600 eV or four k-points moved an element's in r²SCAN by under 1% on average. No larger cell was tried, and no second code has repeated a film.", "lab_check": "Against seven measured couplings of Zn, Ga and O in crystalline oxides and hydroxides, r²SCAN's median miss was 20%, which misses our bar of 15%, LAK's 20% and HSE06's 18%. r²SCAN's were 20 to 26% too small at three Ga, 43% at the one Zn, and up to 17% too large at three O. With semicore potentials, which we tried afterwards, its median miss was 18%. We found none at In or H, or in a film.", "series": "Quadrupole couplings: added H atoms in amorphous In–Ga oxide (In:Ga = 1:1)", "cell": {"name": "cell 6, site 122", "atoms_with_no_defect": "In36 Ga36 O108", "side_Å": 13.23, "film's_density_g/cm³": 6.02}, "charge": "−1", "hydrogen_is": "H on metal", "atoms_within_4_Å_of_the_defect_or_described_below,_by_their_numbers_in_this_cell,_xyz_in_Å": "H 180: 0.00 0.00 0.00; In 30: 0.49 -0.46 1.63; In 0: 1.14 1.51 -1.00; O 133: 1.71 -0.44 -1.83; O 175: -0.53 0.85 -2.38; Ga 46: 0.02 -0.88 -2.51; O 122: 0.04 2.67 0.38; O 103: 2.12 1.13 1.27; O 93: -1.09 -2.00 -1.55; O 178: -1.46 0.01 2.46; O 101: -2.77 0.77 0.33; O 88: -0.48 -2.52 1.47; O 142: 2.06 -1.87 1.52; In 3: -1.74 2.14 1.58; Ga 39: -3.00 -0.69 1.55; In 34: 3.01 -1.73 -0.95; Ga 51: -1.59 -3.25 0.02; Ga 49: 1.37 2.71 2.03; O 134: 0.80 0.08 3.69; Ga 47: 1.13 -3.50 1.15; O 83: -3.18 -2.16 0.39", "about_this_form": ["This form came from a search for H on metal, which usually isn't the lowest at this charge: in r²SCAN a hydroxyl beside a metal–metal bond is often lower.", "The film doesn't go back once this defect is undone, so its changes include a lasting rearrangement."], "nuclei": [{"nucleus": "²H of atom 180", "is": "an H on metal", "neighbours_(and_how_many_O_each_metal_has)": "In at 1.77 Å (5 O), In at 2.15 Å (6 O); nearest O at 2.54 and 2.58 Å", "C_Q_MHz": {"r²SCAN": 0.056, "LAK": 0.059, "HSE06": 0.057}, "η": {"r²SCAN": 0.28, "LAK": 0.28, "HSE06": 0.28}}, {"nucleus": "¹⁷O of atom 103", "is": "the most changed O within 4 Å", "neighbours_(and_how_many_O_each_metal_has)": "Ga at 1.91 Å (5 O), Ga at 1.93 Å (5 O), In at 2.31 Å (5 O), In at 2.50 Å (6 O)", "from_the_defect_Å": 2.71, "in_the_perfect_film": "Ga at 1.87 Å (5 O), Ga at 1.91 Å (5 O), In at 2.25 Å (6 O)", "moved_from_there_Å": 0.28, "in_the_perfect_film_in_r²SCAN": {"C_Q_MHz": 3.38, "η": 0.92}, "C_Q_MHz": {"r²SCAN": -3.65, "LAK": -3.56, "HSE06": -3.73}, "η": {"r²SCAN": 0.35, "LAK": 0.35, "HSE06": 0.35}}, {"nucleus": "¹¹⁵In of atom 30", "is": "the nearest metal to an H on metal", "neighbours": "O at 2.11, 2.15, 2.17, 2.28 and 2.31 Å; H at 1.77 Å; nearest metal Ga at 3.04 Å", "from_the_defect_Å": 1.77, "in_the_perfect_film": "O at 2.15, 2.16, 2.22, 2.23, 2.25 and 2.26 Å; nearest metal Ga at 3.05 Å", "moved_from_there_Å": 0.21, "in_the_perfect_film_in_r²SCAN": {"C_Q_MHz": 210, "η": 0.2}, "C_Q_MHz": {"r²SCAN": 260, "LAK": 259, "HSE06": 271}, "η": {"r²SCAN": 0.93, "LAK": 0.93, "HSE06": 0.92}}], "other_atoms_within_4_Å": {"columns": "the atom (and its neighbours), its distance from the defect in Å, C_Q in MHz in the perfect film in r²SCAN, the same here in r²SCAN, LAK and HSE06, and η here in r²SCAN", "rows": ["In 0 (6 O and 1 H, was 5 O) 2.15 -114 179 178 188 0.69", "O 133 (In2Ga) 2.54 3.29 4.75 4.42 4.98 0.32", "O 175 (InGa2) 2.58 4.02 3.56 3.27 3.77 0.83", "Ga 46 (4 O) 2.66 16.6 -10.0 -9.9 -10.4 0.40", "O 122 (In2Ga2, was In3Ga) 2.70 -2.46 2.57 2.40 2.70 0.21", "O 93 (Ga3) 2.76 5.17 6.00 5.70 6.15 0.38", "O 178 (In2Ga2) 2.86 -2.11 2.02 1.94 2.09 0.95", "O 101 (In2Ga) 2.90 4.79 4.87 4.52 5.07 0.52", "O 88 (InGa3, was InGa2) 2.96 4.30 1.58 1.56 1.52 0.29", "O 142 (In3Ga) 3.17 -2.01 2.42 2.26 2.54 0.66", "In 3 (6 O) 3.18 267 209 207 219 0.59", "Ga 39 (5 O) 3.45 -15.7 -13.2 -13.3 -13.7 0.49", "In 34 (5 O) 3.60 -86 196 195 208 0.27", "Ga 51 (6 O) 3.62 -22.0 -13.2 -13.2 -13.7 0.65", "Ga 49 (5 O) 3.65 -11.5 -11.0 -11.1 -11.4 0.63", "O 134 (InGa2) 3.78 4.79 5.43 5.06 5.65 0.52", "Ga 47 (5 O) 3.86 22.9 19.0 19.0 19.5 0.35", "O 83 (Ga3) 3.87 3.97 3.60 3.42 3.69 0.65"]}, "run_times": ["r²SCAN ground state, with core levels and field gradients, in VASP, 2 runs (180 to 181 atoms): 634 to 664 s each on 16 vCPUs (AMD EPYC).", "LAK ground state, with core levels and field gradients, in VASP (181 atoms): 775 s on 16 vCPUs (Intel Xeon).", "HSE06 ground state, with core levels and field gradients, in VASP (181 atoms): 3,376 s on 16 vCPUs (AMD EPYC)."]}